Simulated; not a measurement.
{"formula": "RbGdMnSe3", "space_group": "Cmcm", "property": "relaxed structure and formation energy", "method": {"name": "r²SCAN+rVV10", "program": "dft"}, "notes": ["A learned potential took the relaxation's first steps, and DFT finished it. No distortion of lower symmetry was looked for, except any that an order of spins or orbitals brings, so the crystal may be unstable against one.", "The hull is built from a list of measured and predicted phases of these elements, in the same method. Most of those were relaxed by a learned potential and then loosely by DFT, which in a few left the potential's cell as it was.", "In our tests the cohesive energies of 22 transition metals missed by 0.4 eV per atom on average, and a compound carries its elements' errors in proportion.", "A label such as Se1 counts that element's sites, in the structure's order.", "Our list of phases has no other structure of this formula, so none was compared.", "Its gap is called direct or indirect in the zone of the magnetic cell, which is twice as large as the crystal's primitive cell and folds its bands.", "Without a U, the gap in r²SCAN+rVV10 of a compound with moments on an open d shell can be several times too narrow.", "r²SCAN+rVV10 can choose the wrong magnetic order, or give one to a crystal that really has none."], "caution": "Some of these results are doubtful; see the notes after them.", "structure": {"cell": {"a": 4.195, "b": 14.967, "c": 11.08}, "sites": [["Rb", "4c", 0, 0.2581, 0.25], ["Gd", "4a", 0, 0, 0], ["Mn", "4c", 0, 0.539, 0.25], ["Se", "4c", 0, 0.9409, 0.25], ["Se", "8f", 0, 0.374, 0.5597]], "relaxed_in": "r²SCAN+rVV10", "before_relaxation": {"source": "a calculated one from the Open Quantum Materials Database", "space_group": "Cmcm", "cell": {"a": 4.22, "b": 15.363, "c": 11.101}, "sites": [["Rb", "4c", 0, 0.2559, 0.25], ["Gd", "4a", 0, 0, 0], ["Mn", "4c", 0, 0.5366, 0.25], ["Se", "4c", 0, 0.9397, 0.25], ["Se", "8f", 0, 0.377, 0.5615]]}}, "values": {"formation_energy_eV_per_atom": -1.649, "energy_above_hull_meV_per_atom": 0, "cohesive_energy_eV_per_atom": 4.43, "band_gap_eV": 2.01, "gap_is_direct": false, "least_direct_gap_eV": 2.05, "density_g_per_cm3": 5.1, "volume_Å3_per_atom": 28.99, "magnetic_order": "antiferromagnetic", "kind_of_order_is_decided_in_this_method": true, "net_moment_μB_per_formula_unit": 0.0, "dimensions_of_bonding": 3, "is_polar": false, "nearest_neighbours_Å": {"Mn–Se": 2.48, "Gd–Se": 2.9, "Rb–Se": 3.45}, "neighbours": {"Rb": "8 Se (2 at 3.45, 4 at 3.57 and 2 at 3.84 Å)", "Gd": "6 Se (4 at 2.90 and 2 at 2.91 Å) [GdSe₆ octahedron]", "Mn": "4 Se (2 at 2.48 and 2 at 2.56 Å) [MnSe₄ tetrahedron, angles 108 to 117°]", "Se1": "2 Mn at 2.56 Å (110° apart), 2 Gd at 2.91 Å and 2 Rb at 3.45 Å", "Se2": "1 Mn at 2.48 Å, 2 Gd at 2.90 Å and 3 Rb (2 at 3.57 and 1 at 3.84 Å)"}, "shortest_distances_of_other_pairs_Å": {"Gd–Mn": 3.52, "Rb–Mn": 3.89}, "lowest_mixture_of_other_formulas": [{"formula": "RbGdSe2", "space_group": "R-3m", "share_of_atoms": 0.667, "formation_energy_eV_per_atom": -2.008, "structure_is_from": "the Materials Project"}, {"formula": "MnSe", "space_group": "P6_3/mmc", "share_of_atoms": 0.333, "formation_energy_eV_per_atom": -0.93, "structure_is_from": "the Materials Project"}], "energy_above_that_mixture_meV_per_atom": -1}, "notes_on_the_results": {"notes": ["Through its 6 Se, Gd shares edges with 2 Gd and 4 Mn, and corners with 2 Gd (Gd–Se–Gd 145°). Through its 4 Se, Mn shares edges with 4 Gd, and corners with 2 Mn (Mn–Se–Mn 110°). That count leaves out Rb.", "The formation energy is relative to bcc Rb, ferromagnetic hcp Gd, antiferromagnetic δ-Mn (lower in r²SCAN+rVV10 than its usual form) and trigonal Se.", "The relaxed crystal is itself among the listed phases, one from OQMD.", "In its magnetic order, a distortion shifts atoms by up to 0.01 Å, which is averaged out in the structure that is given."], "on_the_method": {"known_error": "On compounds with a large volume per atom in our tests, it missed measured formation enthalpies by 0.06 eV per atom and volumes by 1.7% on average. Its competing phases and elements may have used any of our builds. Put on one zero, their energies agreed within 0.13 meV per atom in nine of ten, but about one magnetic run in fifty ended in another state."}}, "run_times": {"relaxation_and_ground_state": ["The learned potential PET-OMat, first guess at the structure, which DFT may not use (12 atoms): 10 s on 4 vCPUs (AMD EPYC).", "r²SCAN+rVV10 single point, 8 runs (spin-polarised): from 11 s (12 atoms, 24 k-points, light settings) to 50 s (12 atoms, 24 k-points) on 4 vCPUs, summing to 4.3 min.", "r²SCAN+rVV10 single point, 5 runs (spin-polarised): from 10 s (24 atoms, 12 k-points, light settings) to 65 s (24 atoms, 60 k-points) on 16 vCPUs (Intel Xeon), summing to 2.3 min.", "r²SCAN+rVV10 relaxation, 2 runs (spin-polarised): 15 s (12 atoms, 24 k-points, 5 steps) and 57 s (24 atoms, 12 k-points, 4 steps) on 16 vCPUs (Intel Xeon).", "r²SCAN+rVV10 single point with band energies, 3 runs (24 atoms, 60 k-points, spin-polarised): from 88 s (bands at 10 k-points) to 5.2 min (bands at 69 k-points) on 16 vCPUs (Intel Xeon), summing to 9.2 min.", "Together these used 3.7 vCPU-hours."]}}